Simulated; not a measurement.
{"step": "CH3NCH* → CH3NC* + H*", "face": "RuAl(100)", "about": "Part of a network of reactions for the thermal atomic layer deposition of RuAl on itself. The slab was cut from the crystal at rev-vdW-DF2's lattice (a = 2.993 Å), and is 8.8 Å thick, with its lowest 57% of atoms held and Al outermost. In rev-vdW-DF2 it had the lowest surface energy of 8 endings of 5 low-index faces that aren't polar, each in its smallest cell, at chemical potentials midway between those of the film's equilibria with its two neighbouring solids. In rev-vdW-DF2's tests of this slab with Cl, CO and an adatom, a finer k-mesh than the energies' moved an energy of adsorption by up to 0.02 eV (0.9%), a wider cell (where the site was the same) by 0.02 eV (0.9%), and more held layers by 0.02 eV (1.2%), where the percentages are of those energies' mean size.", "method": "Plane-wave PAW DFT in our DFT code. rev-vdW-DF2 made the structures and vibrations, from starts that learned potentials proposed, and r²SCAN+rVV10, optB88-vdW and RPBE are single points on those structures. optB88-vdW is close kin to rev-vdW-DF2, so their agreement shows little, and RPBE has no dispersion, so it binds large fragments too weakly. A star marks what is adsorbed. Each fragment is alone in its cell on a clean face, where a film that grows is crowded and rough. Energies are electronic, with no zero-point energy unless they say so. The slab is Al48Ru36, with its lowest 48 atoms held, in a cell of 1.07 nm² by 25 Å, with a dipole correction. Its k-mesh is 2×2 shifted for structures and 3×3 for energies, which are extrapolated from a Gaussian smearing of 0.2 eV. Each energy had a search for lower electronic states. rev-vdW-DF2's also tested for a magnet, and the other methods have spin only where it found one. Wavenumbers are with the slab held still, so by the reduced mass the stretch of a bond to one of its atoms is too low, by up to about half where that atom is much the lighter. Reactants and products are each at their lowest found, and apart, from runs that aren't among those timed here. Atoms count as bonded within 1.22 times the sum of their covalent radii plus 0.1 Å, and hollows of different stacking aren't told apart.", "search": "The learned potential PET-MAD began 18 scans and 40 guesses with the bonds half made, and refined the lowest, which it also tried at 24 other places. Another learned potential climbed from 32 copies of the lowest tops. DFT tried 1 of the lowest paths, and a lower one may exist. Moves between sites and conformers are taken to be faster than the step. One calculator jumped between all these structures, which is the likely cause of any warning on its trajectory's energy.", "known_errors": ["Against 15 barriers of small molecules on Ru, Rh, Ir and NiAl, derived from measurements (three are those of functionals that match molecular beams, one of them RPBE), the mean absolute error was 0.41 eV (46% of the mean size) in rev-vdW-DF2, 0.50 (55%) in r²SCAN+rVV10, 0.35 (39%) in optB88-vdW and 0.16 (18%) in RPBE. On average rev-vdW-DF2 put the 7 from the gas 0.56 eV (77%) too low, the 5 splittings on the surface 0.29 eV (31%) too low and the 3 recombinations 0.28 eV (22%) too high. In rev-vdW-DF2, 29 differences between them of over 0.2 eV (0.87 on average) were 58% off, and 86% had the right sign. So rev-vdW-DF2 missed our pass mark (0.2 eV and 25%, with differences under 50% off and 85% right in sign). RPBE met it. Trends between faces are barely tested. No measured case had a halogen, a precursor or a large ligand, or was on Mo or a silicide.", "A random 162 steps were searched again on PET-MAD alone, about three times as hard and from another seed. In rev-vdW-DF2 its top was over 0.1 eV lower (about 14% of a typical barrier) in 24, and that much higher in 11. Only 10 of the lower ones were converged saddles that lead to the products, and those were at most 0.5 eV lower.", "As a test of the program alone, VASP made r²SCAN+rVV10 single points on the same structures for 1099 steps of smaller fragments without spin. Its barriers differed from our DFT code's by a mean 0.004 eV (0.6% of their mean size), and by at most 0.03."], "outcome": "The top is a saddle that was converged on DFT's forces, with a negative curvature along its mode. DFT relaxations from its two sides gave the structures before and after it. Those could stop at 0.05 eV/Å, so either may be a shelf and no true minimum.", "top_above_the_reactants_eV": {"rev-vdW-DF2": 0.98, "r²SCAN+rVV10": 1.03, "optB88-vdW": 1.05, "RPBE": 1.23, "range": "0.25 eV, 23% of their mean size (0.07 eV without RPBE)"}, "reaction_energy_eV": {"rev-vdW-DF2": 0.71, "r²SCAN+rVV10": 0.96, "optB88-vdW": 0.7, "RPBE": 0.87, "range": "0.26 eV, 32% of their mean size (0.26 eV without RPBE)", "signs": "agree"}, "rates": {"about": "By transition-state theory, at kT/h over the highest in free energy of the top and the two sides, with no tunnelling, diffusion or count of equivalent paths. Where two fragments meet, a constant is per site, and is to be multiplied by both coverages. The adsorbate's atoms vibrate harmonically on a rigid slab, with imaginary modes and those under 50 cm⁻¹ raised to that, which understates the entropy of what is loosely bound.", "°C": [200, 300, 400], "forward": {"rev-vdW-DF2_zero_point_change_to_the_top_eV": -0.16, "rev-vdW-DF2_prefactor_over_the_top_at_300_°C_per_s": "2.7e+12", "log10_rate_constant_per_s": {"rev-vdW-DF2": [3.6, 5.2, 6.3], "r²SCAN+rVV10": [3.1, 4.8, 6.0], "optB88-vdW": [2.8, 4.5, 5.8], "RPBE": [0.9, 3.0, 4.4], "range": [2.7, 2.2, 1.9], "range_without_RPBE": [0.8, 0.7, 0.5]}}, "backward": {"rev-vdW-DF2_zero_point_change_to_the_top_eV": -0.01, "rev-vdW-DF2_prefactor_over_the_top_at_300_°C_per_s": "8.2e+12", "log10_rate_constant_per_s": {"rev-vdW-DF2": [10.1, 10.6, 11.0], "r²SCAN+rVV10": [12.2, 12.4, 12.5], "optB88-vdW": [9.2, 9.9, 10.4], "RPBE": [9.1, 9.8, 10.3], "range": [3.1, 2.6, 2.2], "range_without_RPBE": [3.0, 2.5, 2.1]}}}, "in_rev-vdW-DF2": {"apart": {"CH3NCH*": "C to 1 Al; N to 1 Al", "CH3NC*": "C to 4 Al and 1 Ru; N to 2 Al", "H*": "H to 1 Al"}, "along_the_path": {"before": {"eV_against_the_top_on_the_structures_mesh": -0.76, "parting_C1–H2_Å": 1.14, "bonded": "C to 3 Al and 1 Ru; N to 2 Al"}, "top": {"eV_against_the_top_on_the_structures_mesh": 0.0, "parting_C1–H2_Å": 1.89, "bonded": "C to 4 Al and 1 Ru; H to 1 Al; N to 2 Al"}, "after": {"eV_against_the_top_on_the_structures_mesh": -0.11, "parting_C1–H2_Å": 2.53, "bonded": "C to 4 Al and 1 Ru; H to 1 Al; N to 2 Al"}}, "at_the_top": {"bonds_to_the_slab_Å": {"C1–Al(s)": [1.97, 2.31, 2.31, 2.51], "C1–Ru(s)": [2.13], "H2–Al(s)": [1.66], "N3–Al(s)": [2.04, 2.13]}, "own_bonds_Å": {"C1–N3": 1.39, "N3–C4": 1.46, "C4–H5": 1.1, "C4–H6": 1.1, "C4–H7": 1.1}, "bader_charge_e": -2.35, "bader_charges_e": {"C1": -0.66, "H2": -0.58, "N3": -1.45, "C4": 0.32, "H5": 0.01, "H6": 0.02, "H7": 0.0}, "work_function_eV": {"clean": 3.36, "with_it": 3.49}, "d_band_centre_of_the_bonded_atoms_when_clean_eV": -1.24, "largest_move_of_a_slab_atom_Å": 0.18, "wavenumbers_cm-1": "548i 116 149 187 296 325 400 482 594 694 933 1084 1119 1198 1383 1421 1438 1603 2903 2966 3000", "structure_Å": "C1 0.00 0.00 0.86; H2 0.56 -1.59 1.72; N3 0.86 0.88 1.52; C4 0.76 0.98 2.97; H5 -0.28 1.15 3.28; H6 1.11 0.04 3.43; H7 1.39 1.81 3.33; Ru(s) 0.32 0.02 -1.25; Al(s) -1.80 -0.37 0.15; Al(s) -0.01 2.17 0.06; Al(s) 2.34 0.57 0.14; Al(s) 0.74 -2.07 0.15"}}, "run_times": ["a search for a fragment's poses with the learned potential PET-MAD (91 atoms): 538 s on 16 vCPUs (AMD EPYC).", "a search for a step's saddles with the learned potential PET-MAD (91 atoms): 1,219 s on 16 vCPUs (AMD EPYC).", "rev-vdW-DF2 search for a saddle and its ends in our DFT code, with the learned potential PET-MAD choosing the steps (91 atoms): 223 s on 16 vCPUs (AMD EPYC).", "rev-vdW-DF2 relaxation of a slab in our DFT code (84 atoms): 28 s on 16 vCPUs (AMD EPYC).", "rev-vdW-DF2 single point on a slab in our DFT code, with a search for lower electronic states, 3 runs (84 to 91 atoms): 19 to 296 s each on 16 vCPUs (AMD EPYC).", "r²SCAN+rVV10 single point on a slab in our DFT code, with a search for lower electronic states, 2 runs (84 to 91 atoms): 89 to 149 s each on 16 vCPUs (AMD EPYC).", "optB88-vdW single point on a slab in our DFT code, with a search for lower electronic states, 2 runs (84 to 91 atoms): 42 to 52 s each on 16 vCPUs (AMD EPYC).", "RPBE single point on a slab in our DFT code, with a search for lower electronic states, 2 runs (84 to 91 atoms): 21 to 45 s each on 16 vCPUs (AMD EPYC).", "searches for saddles and their ends with a learned potential, and not DFT (91 atoms): 27 s on one shared H100.", "rev-vdW-DF2 force constants of an adsorbate by finite differences in our DFT code, 2 runs (91 atoms): 354 to 387 s each on 16 vCPUs (AMD EPYC)."]}